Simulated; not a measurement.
{"formula": "CsKPbSe2", "space_group": "C2/m", "property": "electric field gradients and quadrupole couplings", "method": {"name": "r²SCAN+rVV10", "program": "dft", "known_error": "In our tests on 74 crystals, 83 quadrupole couplings of various elements lay typically 10% from the measured ones, and within 25% four times in five, though small ones can be far off."}, "notes": ["The gradients are for atoms at rest. Vzz is the tensor's principal value of largest size. A coupling is the size of eQVzz/h, for the isotope's tabulated quadrupole moment Q (Stone, IAEA, INDC(NDS)-0833, 2021). A site's number counts its element's sites in the structure's order.", "Spin–orbit coupling is left out, which can move the gradients at and beside Pb. In our tests it moved some heavy elements' by next to nothing, and Bi's in Bi₂Se₃ by over half.", "We haven't compared a gradient at Pb with measurement, so the known error doesn't cover it.", "The remaining notes are on the crystal's structure and ground state.", "With spin–orbit coupling a gap in r²SCAN+rVV10 is usually too narrow, so it needn't be nearer the real one than the gap without."], "caution": "Some of these results are doubtful; see the notes after them.", "values": {"sites": {"Cs": {"Vzz_1e21_V_per_m2": -8.17, "asymmetry": 0.61, "isotope": "133Cs", "quadrupole_coupling_size_MHz": 0.678, "highest_NQR_line_MHz": 0.14}, "K": {"Vzz_1e21_V_per_m2": 2.47, "asymmetry": 0.25, "Vzz_axis": "at 37° to its shortest bond (to Se)", "isotope": "39K", "quadrupole_coupling_size_MHz": 3.6, "highest_NQR_line_MHz": 1.82}, "Pb": {"Vzz_1e21_V_per_m2": -22.9, "asymmetry": 0.2}, "Se1": {"Vzz_1e21_V_per_m2": -21.4, "asymmetry": 0.82}, "Se2": {"Vzz_1e21_V_per_m2": 21.1, "asymmetry": 0.38}}}, "structure": {"cell": {"a": 14.13, "b": 4.412, "c": 12.855, "beta": 102.99}, "sites": [["Cs", "4i", 0.1577, 0, 0.1394], ["K", "4i", 0.1466, 0, 0.5308], ["Pb", "4i", 0.4394, 0, 0.2892], ["Se", "4i", 0.102, 0, 0.8507], ["Se", "4i", 0.3656, 0, 0.6504]], "relaxed_in": "r²SCAN+rVV10", "starting_structure": "a calculated one from the Alexandria database"}, "ground_state": {"method": "r²SCAN+rVV10", "program": "dft", "energy_above_hull_meV_per_atom": 89, "magnetic_order": "none"}, "notes_on_the_results": {"notes": ["Where the asymmetry is near 1, Vzz's sign and axis say little.", "The remaining notes are on the crystal's structure and ground state.", "The crystal's relaxation moved far from the starting structure.", "Spin–orbit coupling narrows the gap in r²SCAN+rVV10 little, if at all. In our tests on such compounds of Pb, Bi or Po, that gap was typically 20 to 30% narrower than HSE06's, which may itself be too wide."]}, "run_times": {"this_property": ["r²SCAN+rVV10 single point with electric field gradients (10 atoms, 120 k-points): 10 s on 16 vCPUs (Intel Xeon)."]}}